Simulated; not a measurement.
{"formula": "Ba0.312Sr2.688GeO", "space_group": "Pnma", "property": "random alloy", "of": {"alloy": "(Ba1-xSrx)3GeO", "x": 0.896}, "method": {"name": "r²SCAN+rVV10 on a special quasirandom cell of 80 atoms, at 0 K and without the entropy of mixing; the gap is HSE06's without spin–orbit coupling, self-consistent on one k-point, plus what a dense mesh adds in the end members, and with degenerate band edges averaged", "program": "The DFT code, and icet 4.0 for the arrangement", "known_error": "In our tests on 27 semiconductors to which it gave under 1 eV, HSE06 missed the measured gap by 0.2 eV on average; in 15 alloys, mostly of tetrahedral semiconductors, its bowing was 0.2 eV off on average."}, "notes": ["The gap with spin–orbit coupling is HSE06's, less the 0.03 eV that the coupling takes from the end members' gaps in r²SCAN+rVV10, in proportion.", "The distances are means over each shared site's 2 nearest atoms.", "Ba is spread evenly over 2 kinds of site, though real atoms may prefer one."], "structure": {"cell": {"a": 7.16, "b": 10.137, "c": 7.152}, "sites": [[{"Ba": 0.104, "Sr": 0.896}, "4c", 0.0071, 0.25, 0.0584], [{"Ba": 0.104, "Sr": 0.896}, "8d", 0.2229, 0.0302, 0.7227], ["Ge", "4c", 0.4802, 0.25, 0.9947], ["O", "4a", 0, 0, 0]], "relaxed_in": "r²SCAN+rVV10", "starting_structure": "one between the relaxed Ba3GeO and Sr3GeO, both begun in the structure of Ba3GeO, which is a calculated one from the Materials Project"}, "values": {"band_gap_eV": 0.68, "band_gap_with_spin_orbit_eV": 0.65, "gap_type": "direct", "valence_top_at": "Γ", "conduction_bottom_at": "Γ", "bowing_at_this_x_eV": 0.35, "end_members_gaps_in_this_structure_eV": {"Ba3GeO": 0.58, "Sr3GeO": 0.73}, "mixing_energy_meV_per_atom": 7.7, "interaction_parameter_eV_per_shared_site": 0.138, "formation_energy_eV_per_atom": -1.622, "density_g_per_cm3": 4.7, "volume_Å3_per_atom": 25.96, "volume_above_vegards_law_percent": 0.1, "mean_nearest_neighbour_distances_Å": {"Ba–O": 2.67, "Sr–O": 2.55}}, "ground_state": {"method": "r²SCAN+rVV10", "program": "dft", "energy_above_hull_meV_per_atom": 12}, "notes_on_the_results": {"notes": ["Among measured and predicted phases the hull is of Sr3GeO (Pnma), Ba2Ge (Pnma) and SrO (Fm-3m), and lies 4 meV per atom below the end members in this structure, from which the mixing energy is taken.", "The structure is the supercell's average, in Ba3GeO's symmetry, and the atoms lie up to 0.21 Å from its sites. A learned potential took the relaxation's first steps, and DFT finished it.", "The formation energy is relative to fcc Sr (ferromagnetic in r²SCAN+rVV10, unlike the real metal; the moments lower that metal by about 8 meV per Sr atom), bcc Ba, diamond Ge and O₂ molecules."]}, "run_times": {"this_property": ["r²SCAN+rVV10 single point, 2 runs (20 atoms): 23 s (72 k-points) and 28 s (3×3×3 k-mesh, spin-polarised) on 4 vCPUs.", "r²SCAN+rVV10 relaxation (20 atoms, 36 k-points, 4 steps): 65 s on 4 vCPUs (Intel Xeon Platinum 8259CL).", "r²SCAN+rVV10 single point with band energies, 6 runs: from 10 s (20 atoms, 36 k-points, bands at 4 k-points) to 3.0 min (80 atoms, 1 k-point, bands at 2 k-points) on 4 vCPUs, summing to 5.8 min.", "The learned potential PET-MAD, first guess at the structure, which DFT may not use (20 atoms): 16 s on 4 vCPUs (AMD EPYC).", "r²SCAN+rVV10 single point, 4 runs (20 atoms): from 15 s (32 k-points) to 33 s (24 k-points, spin-polarised) on 4 vCPUs (AMD EPYC), summing to 98 s.", "r²SCAN+rVV10 single point (20 atoms, 72 k-points): 14 s on 16 vCPUs (AMD EPYC).", "r²SCAN+rVV10 relaxation, 3 runs: from 10 s (20 atoms, 24 k-points, 4 steps) to 90 s (80 atoms, 2×2×2 k-mesh, 5 steps) on 16 vCPUs (AMD EPYC), summing to 1.9 min.", "r²SCAN+rVV10 single point with band energies, 2 runs (20 atoms, 54 k-points): 10 s (bands at 5 k-points) and 19 s (bands at 74 k-points) on 16 vCPUs (AMD EPYC).", "The learned potential PET-MAD, relaxations of the shaken end members, with the choice of their supercell (80 atoms): 60 s on 4 vCPUs (AMD EPYC).", "HSE06 single point with band energies, 2 runs (20 atoms, bands at 3 k-points): 37 s (24 k-points) and 68 s (32 k-points) on 32 vCPUs (Intel Xeon).", "HSE06 single point with band energies, 2 runs (20 atoms, 4 k-points, bands at 3 k-points): 98 s to 2.0 min each on 16 vCPUs (Intel Xeon).", "icet and the learned potential PET-MAD, search for a special quasirandom structure, and its relaxation to start DFT from (80 atoms): 49 s on 4 vCPUs (AMD EPYC).", "r²SCAN+rVV10+SOC single point with band energies, 2 runs (20 atoms, 4 k-points, bands at 3 k-points): 62 to 91 s each on 4 vCPUs (Intel Xeon).", "HSE06 single point with unfolded bands, 2 runs (80 atoms, 1 k-point, bands at 1 k-point): 11 to 18 min each on 16 vCPUs.", "Together these used 11 vCPU-hours.", "Its runs, timed or not, include those on its pure end members."]}}